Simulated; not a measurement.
{"formula": "PdPtAu", "space_group": "C2/m", "property": "optical response and colour of a metal", "method": {"name": "r²SCAN", "program": "dft", "known_error": "In our tests on 21 metals, its reflectance near 633 nm missed the measured one by 4 percentage points in the median, but by 19 to 28 in copper, TiN and AuAl₂, and in an earlier test by 38 in VN."}, "notes": ["The spectrum is that of independent particles, without local fields or spin–orbit coupling. The free electrons' damping isn't calculated, but taken as 0.1 eV. The transitions between bands are smeared by 0.1 eV, and their lifetimes, which would smooth peaks and dips, are left out.", "A reflectance is a flat surface's at normal incidence, and the colour is that of its mirror reflection in daylight. They and ε are means over polarisations. The film is free-standing and has that mean ε, and the sunlight is AM1.5G. The sphere is far smaller than the wavelength, and a value for a range is a mean over photon energy.", "r²SCAN puts the filled d bands of Au too high, so any transitions from them begin too low, in a true metal by some tenths of an eV.", "The lowest plasmon is taken as the first energy at which ε₁ rises through zero with an ε₂ under 2, or under 5 if that zero is sharp."], "values": {"unscreened_plasma_energy_of_free_electrons_eV": 4.88, "least_unscreened_plasma_energy_over_polarisations_eV": 3.89, "polarisation_of_plasmon_and_onset": "in the direction in which the crystal conducts best", "lowest_plasmon_eV": null, "interband_onset_eV": null, "reflectance_percent": {"450 nm": 62, "550 nm": 68, "633 nm": 72, "650 nm": 72}, "permittivity_at_633_nm": {"ε1": -16, "ε2": 19}, "interband_ε2": {"0.5 eV": 110, "0.75 eV": 111, "1 eV": 64, "1.25 eV": 44, "1.5 eV": 30, "2 eV": 18, "3 eV": 10, "5 eV": 4.9}, "plasmonic_quality_−ε1/ε2_at_633_nm": 0.85, "colour_CIELAB": {"L*": 86, "a*": 1, "b*": 5, "C*": 5}, "sunlight_absorbed_by_an_opaque_piece_percent": 27, "daylight_through_a_10_nm_film_percent": 24, "width_of_hyperbolic_range_eV": 0.0, "absorption_of_a_small_sphere_in_water_um2_per_um3": {"400 to 700 nm": 17, "700 to 1350 nm": 2.8}, "mean_interband_ε2_from_800_to_2500_nm": 71}, "structure": {"cell": {"a": 8.838, "b": 3.929, "c": 5.723, "beta": 106.68}, "sites": [["Pd", "4i", -0.0004, 0, 0.2576], ["Pt", "4i", 0.3346, 0, 0.4246], ["Au", "4i", 0.3345, 0, 0.9173]], "relaxed_in": "r²SCAN", "starting_structure": "a calculated one from the Alexandria database"}, "ground_state": {"method": "r²SCAN", "program": "dft", "energy_above_hull_meV_per_atom": 54, "magnetic_order": "none"}, "notes_on_the_results": {"notes": ["The free electrons' plasma energy is 4.88 eV (5.5 nearly perpendicular to the ab plane, 5.1 along b and 3.9 at 8° from a). The plasmon is given for light polarised in the direction in which the crystal conducts best. That polarisation's ε₁ first rises through zero at 5.79 eV, but with an ε₂ of 4.4 that is too damped to count as a plasmon. With such a loss a zero counts only if its width is under a fifth of its energy, and this one's width is 3.66 eV. That polarisation has no plasmon up to 24 eV.", "For light polarised in the direction in which the crystal conducts best, the ε₂ of the transitions between bands is already over 1 at 0.3 eV, the lowest energy that is looked at, so no onset is given.", "At 633 nm, depending on the polarisation, the reflectance runs from 67 to 75%, a contrast of 8 points.", "The absorption of a small sphere of it in water has no strong, clear peak between 0.5 and 5 eV, but rises to 92 μm² per μm³ by 5 eV. The sphere's plasmon needs ε₁ near −3.5 and a small ε₂.", "From 6.35 eV to 6.76 eV, ε₁ is negative for one polarisation and positive for another, and that is the widest of several such stretches. But to count as hyperbolic it has to be larger in size than ε₂ in both, and no such range is 0.05 eV wide. Within that stretch it comes nearest at 6.48 eV, where ε is −0.09 + 4.6i along c and 0.39 + 4.3i along b."]}, "run_times": {"this_property": ["r²SCAN single point with independent-particle optics (6 atoms, 648 k-points, 324-point k-mesh for the optics, 106 bands, k·p interpolation between the k-points): 89 s on 4 vCPUs (AMD EPYC)."]}}